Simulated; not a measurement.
{"formula": "C8H10N2", "space_group": "P2_1/c", "property": "band gap", "method": {"name": "HSE06, without phonons or spin–orbit coupling, but for the values that name the coupling", "program": "dft", "known_error": "In our tests on crystals of molecules or rare-gas atoms, HSE06's gap was 2 to 4.6 eV narrower than our G₀W₀'s and 3.8 narrower than one measured band gap, though 0.3 above one edge of absorption."}, "notes": ["HSE06's band edges were sought on its k-mesh, at points where the ground state's bands lie at or near their edges, and where its own levels pointed to a narrower gap. So a place that symmetry doesn't fix is usually taken from those bands, and is only rough.", "Coordinates of k are in the reciprocal axes of the conventional cell."], "structure": {"cell": {"a": 6.477, "b": 6.722, "c": 8.714, "beta": 116.28}, "sites": [["C", "4e", 0.0514, 0.0495, 0.2292], ["C", "4e", 0.2876, 0.0722, 0.359], ["C", "4e", 0.3021, 0.0374, 0.5381], ["C", "4e", 0.4518, 0.5664, 0.8251], ["H", "4e", 0.1871, 0.1412, 0.5589], ["H", "4e", 0.243, 0.6136, 0.0442], ["H", "4e", 0.3351, 0.2275, 0.3524], ["H", "4e", 0.3979, 0.7203, 0.8267], ["H", "4e", 0.4399, 0.5364, 0.6982], ["N", "4e", 0.1379, 0.5314, 0.3717]], "relaxed_in": "r²SCAN+rVV10", "starting_structure": "a measured one from the Crystallography Open Database"}, "values": {"band_gap_eV": 7.59, "gap_type": "indirect", "valence_top_at": "zone-boundary point k = (0.5, 0, 0)", "conduction_bottom_at": "near k = (0.08, 0, 0.44)", "least_direct_gap_eV": 7.64, "least_direct_gap_at": "zone-boundary point k = (0.5, 0, 0)", "band_gap_with_spin_orbit_eV": 7.59}, "ground_state": {"method": "r²SCAN+rVV10", "program": "dft", "energy_above_hull_meV_per_atom": 176, "band_gap_eV": 6.43, "magnetic_order": "none"}, "notes_on_the_results": {"notes": ["Spin–orbit coupling doesn't change the gap in r²SCAN on this structure, and so is taken not to change HSE06's.", "The remaining notes are on the crystal's structure and ground state.", "Its volume ends 9% smaller than in the measured structure from which it began. The calculation leaves out thermal and zero-point expansion."]}, "run_times": {"this_property": ["HSE06 single point with band energies (40 atoms, 20 k-points, bands at 7 k-points): 23 s on 16 vCPUs (Intel Xeon).", "r²SCAN single point (40 atoms, 24 k-points): 5 s on 4 vCPUs (AMD EPYC).", "r²SCAN single point (40 atoms, 120 k-points): 12 s on 16 vCPUs (Intel Xeon).", "r²SCAN single point with band energies, 3 runs (40 atoms, 24 k-points): from 4 s (bands at 21 k-points) to 7 s (bands at 88 k-points) on 16 vCPUs, summing to 15 s.", "r²SCAN+SOC single point with band energies (40 atoms, 24 k-points, with a search for the band edges over many further k-points): 9 s on 16 vCPUs (AMD EPYC).", "Together these used 16 vCPU-minutes.", "Of these, the runs added for a study of the band edges with spin–orbit coupling (methods run: r²SCAN, r²SCAN+SOC) used 9.9 vCPU-minutes.", "A calculation may also rest on runs that weren't added for it."]}}